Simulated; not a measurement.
{"title": "HF breaking the Si–Ge back bond of (*Ge)(*GeH)(*Si)SiF, with H₂O as the proton's relay, on Si₀.₅Ge₀.₅(100)-(2×1), with one H on each dimer atom, at site 2", "sort": "cleavage of a back bond", "process": "chemical etching, by neutral molecules or atoms in a vacuum, with no ions, light or solvent", "equation": "(*Ge)(*GeH)(*Si)SiF + HF(g) + H₂O(g) → (*GeH)(*Si)SiF₂ + *GeH + H₂O(g)", "notation": "A star marks an atom that is bound to the rest of the solid, a dot a dangling bond, and (g) one molecule or atom in the gas.", "surface": "Si₀.₅Ge₀.₅(100)-(2×1), with one H on each dimer atom. On the reacting Si atom, F took the place of H.", "molecules": ["HF, hydrogen fluoride", "H₂O, water"], "series": [{"series": "A molecule breaks one of a surface atom's bonds (the etchant: HF; the surface: Si₀.₅Ge₀.₅(100)-(2×1), with one H on each dimer atom; the site: 2; the bond: to *Ge (a back bond); the atom's end groups: F; the atom's bonds to the solid: 3)", "what_changes": "the proton's relay", "here": "H₂O"}, {"series": "A molecule breaks one of a surface atom's bonds (the etchant: HF; the proton's relay: H₂O; the surface: Si₀.₅Ge₀.₅(100)-(2×1), with one H on each dimer atom; the site: 2; the atom's end groups: F; the atom's bonds to the solid: 3; the kind of bond: one to the solid)", "what_changes": "the bond", "here": "to *Ge (a back bond)"}, {"series": "A molecule breaks one of a surface atom's bonds (the etchant: HF; the proton's relay: H₂O; the atom's end groups: F; the atom's bonds to the solid: 3; the kind of bond: one to the solid)", "what_changes": "the surface and its site, and where an atom has unlike bonds the one that breaks", "here": "Si₀.₅Ge₀.₅(100)-(2×1), with one H on each dimer atom; site 2; (*Ge)(*GeH)(*Si)SiF; bond to *Ge (a back bond)"}, {"series": "A molecule breaks one of a surface atom's bonds (the etchant: HF; the proton's relay: H₂O; the surface: Si₀.₅Ge₀.₅(100)-(2×1), with one H on each dimer atom; the site: 2; the atom's end groups at first: F; the kind of bond: one to the solid; the earlier steps' gas: HF)", "what_changes": "the number of earlier steps on that atom, and where an atom has unlike bonds the one that breaks", "here": "0, (*Ge)(*GeH)(*Si)SiF, bond to *Ge (a back bond)"}], "method": {"slab": "The slab was cut from the bulk crystal, with 7 atomic layers and an H-capped back. The lowest 2 layers and their H are held. For this record DFT relaxed all but the 32 held atoms of the slab's 80 (Ge₂₈Si₂₈H₂₃F), in a periodic cell of 11.07 by 11.07 Å at 90° (1.22 nm²) that is 25 Å high. The cell's sides and the held atoms' places were set beforehand, with our DFT code, another plane-wave PAW code.", "dft": "Plane-wave PAW DFT in VASP 6.6.1, with a cutoff of 500 eV, a 2×2 mesh of k-points shifted from Γ by 0.5 and 0.5 of a step, Gaussian smearing of 0.01 eV and a dipole correction. Each gas is one molecule in a box, at the same cutoff. The PAW datasets are VASP's F_GW_new, Ge_GW, Ge_d, H_GW, O_GW_new and Si, whose projectors are applied in real space on slabs. Of an element's two, the one with the d shell as valence is for its atoms in the bonds that the search named, those that leave, those bound to N, O or F before the step, and a gas's. Structures were converged on r²SCAN+rVV10's own forces, to 0.03 eV/Å unless a doubt says otherwise, by our optimiser, in which a learned potential only chooses the next point. Each energy is then a single point from a fresh start, with its total moment held at a whole number. Where a closed shell on a slab had orbitals that polarise easily, or a narrow gap, a start with opposed moments was tried too, and a triplet if that won, if the gap was narrow or, in r²SCAN+rVV10, if one atom had filled and empty levels close together. A molecule with a small gap was tried at other total moments. Other methods began from r²SCAN+rVV10's moments, and on a slab kept an open shell's total. The lowest state is given, and that search can miss a lower one. The values in HSE06-D3(BJ), rev-vdW-DF2 and RPBE are such single points on r²SCAN+rVV10's structures, and not those methods' own minima or saddles. RPBE has no dispersion term, so can put a state that dispersion binds, as it does a large adsorbed molecule, far too high. Short launches in RPBE start each run, seed its spins, and print the charges of r²SCAN+rVV10's orbitals, which they then hold still. Their energies and forces, of which VASP can warn, aren't used. HSE06's exact exchange is on VASP's coarser grid (PRECFOCK = Fast), which by an estimate puts about 1% of such cases off by 0.02 to 0.05 eV, or over 10% of a small value.", "search": "Paths were searched with the potential PET-MAD (PET-MAD-S 1.6, learned from r²SCAN without spin), with D3(BJ) added. From 1 choice of reacting atoms it relaxed 174 poses with the bonds half made, tried to climb from 24 of them to saddles, and drove the bonds from 16 other starts, and found 33 paths, repeats included. 6 of the lowest paths were then tried in DFT. The record gives one that runs downhill from the gas if there is one, and otherwise the lowest, preferring those without side reactions. Each saddle has a negative curvature in DFT, and was followed down on both sides. A lower path, or another reaction altogether, may exist. Any barrier between the gas and the path's start wasn't searched for in DFT. Beside those counts, a second search from 34 new starts, with another learned potential, offered DFT two further paths. The path that is given came from it. The lowest product was also sought by a second search, from new starts.", "clusters": "A value “on a cluster” is the slab's in HSE06-D3(BJ), plus the named method's less HSE06-D3(BJ)'s on H18F2Ge6OSi3, which is cut from each structure around the reacting atoms, with H on its 12 cut bonds. A gas is its own cluster. Those runs are PySCF's, all-electron and scalar-relativistic (X2C), with density fitting and no counterpoise correction. The functionals are in x2c-TZVPPall with added diffuse functions, and the VV10 and rVV10 terms are evaluated on densities that were converged without them. Whatever the cluster leaves out, such as most of a molecule's binding by dispersion, stays the hybrid's. As a test of the cut, the change from r²SCAN+rVV10 to HSE06-D3(BJ) in the reaction energy differs by 0.02 eV between cluster and slab, or 3% of that value. In six steps of deposition, ωB97M-V's values on a cluster lay a mean 0.07 eV (6%) from its values on the whole slab in our DFT code, mostly binding more, and 0.19 eV (25%) for one adsorption.", "zero_point_terms": "They are harmonic, from the vibrations of 15 atoms at and around the reacting bonds, with all the others held. DFT's are from central differences of 0.03 Å, which soften the turning of an X–H, so that a free H₂'s or HF's reads up to about 200i cm⁻¹. "}, "known_errors": ["Where 17 saddles from the same search were set against experiments, mostly for small molecules on silicon and metals, r²SCAN+rVV10's energy from the gas was off by 0.38 eV on average (70% of their mean size), and too low in 16. Against seven measured activation energies of eliminations from silanes, halodisilanes and germanes in the gas, r²SCAN+rVV10 with zero-point terms was off by 0.18 eV on average (8%), and missed our mark on the changes between like reactions (0.28 eV off, or about 100% of their mean size). On those molecules ωB97M-V (7%) and CCSD(T) (5%) met our marks. The highest step of one atom's removal didn't predict the measured activation energies of eight whole etches of Si and SiO₂, and missed our mark. Three of those, all by halogens or their atoms, had a stage for which no path to a stable product was found, and the other five were off by 0.8 eV on average (about 80%). These checks, and any counts of repeated searches, are from calculations in our DFT code, another code. The quickest 26 of 28 steps that were searched afresh in both codes had the same sort of outcome, though in one a search found only a part of the path. Their r²SCAN+rVV10 barriers and other energies differed by a mean 0.018 eV (under 2%), and by at most 0.05 eV but for two reaction energies (0.13 and 0.28 eV), whose searches probably found different products. The other 2 weren't compared.", "In a random 44 steps with a whole barrier, a harder search from another seed moved that by a mean 0.04 eV (3%), and lowered no highest saddle by over 0.05 eV, but in two it found only a barrier 0.3 or 0.5 eV (5 or 48%) higher. Of eight with a partial or stray path, it lowered one by 1.05 eV (75% of those barriers' mean). Of 11 with no barrier, it gave a saddle in one. ", "Energies are electronic ones, extrapolated to no smearing, with no zero-point, thermal or entropy terms and no spin–orbit coupling. They hold for this slab and coverage, and the slab's size wasn't varied for this case."], "doubts": ["The alloy is one random arrangement, with each layer half Ge and every dimer Si–Ge, whereas Ge gathers at a real face.", "Some of these results are doubtful; see the notes after them."], "reacting_bonds": {"mechanism_searched": "The reacting Si atom gains F, and the Ge atom from which it parts gains H. The proton goes by way of H₂O, which takes it and gives up one of its own.", "site_and_mechanism": "by a relay", "bonds_to_form": ["Si49–F81", "O83–H82", "Ge41–H84"], "bonds_to_break": ["F81–H82", "O83–H84", "Si49–Ge41"]}, "outcome": "One saddle was found on the path.", "values": [{"quantity": "barrier, for a later part of the step", "definition": "The energy of the saddle less that of the adsorbed complex. The path itself starts 0.82 eV above the latter, and no barrier between those two was calculated.", "eV": {"r²SCAN+rVV10": 1.04, "HSE06-D3(BJ)": 1.24, "rev-vdW-DF2": 1.05, "RPBE": 1.37, "ωB97M-V on a cluster": 1.23}, "agreement": "The slab's 3 methods with dispersion span 0.20 eV, or 19% of r²SCAN+rVV10's value.", "zero_point_term_to_add_eV": {"r²SCAN+rVV10": -0.09}}, {"quantity": "saddle's energy from the gas, for a later part of the step", "definition": "The energy of the saddle less that of the reactants apart. It's negative where the saddle lies below the gas's level.", "eV": {"r²SCAN+rVV10": 0.12, "HSE06-D3(BJ)": 0.42, "rev-vdW-DF2": 0.21, "RPBE": 1.1, "ωB97M-V on a cluster": 0.43}, "agreement": "The slab's 3 methods with dispersion agree on the sign, and span 0.30 eV, or 250% of r²SCAN+rVV10's value. RPBE, without dispersion, has the same sign as r²SCAN+rVV10.", "zero_point_term_to_add_eV": {"r²SCAN+rVV10": 0.07}}, {"quantity": "reverse barrier, for a part of the step", "definition": "The energy of the saddle less that of the path's end.", "eV": {"r²SCAN+rVV10": 1.19, "HSE06-D3(BJ)": 1.24, "rev-vdW-DF2": 1.07, "RPBE": 1.2, "ωB97M-V on a cluster": 1.44}, "agreement": "The slab's 3 methods with dispersion span 0.17 eV, or 14% of r²SCAN+rVV10's value.", "zero_point_term_to_add_eV": {"r²SCAN+rVV10": 0.01}}, {"quantity": "adsorption energy", "definition": "The energy of the adsorbed complex less that of the reactants apart. It's negative where the gas binds, before it reacts. Only places near the reacting sites were searched.", "eV": {"r²SCAN+rVV10": -0.92, "HSE06-D3(BJ)": -0.82, "rev-vdW-DF2": -0.84, "RPBE": -0.26, "ωB97M-V on a cluster": -0.8}, "agreement": "The slab's 3 methods with dispersion agree on the sign, and span 0.10 eV, or 11% of r²SCAN+rVV10's value. RPBE, without dispersion, has the same sign as r²SCAN+rVV10.", "zero_point_term_to_add_eV": {"r²SCAN+rVV10": 0.16}}, {"quantity": "reaction energy", "definition": "The energy of the products apart less that of the reactants apart. It's negative where the step releases energy. The surface after was relaxed from this path's end, and may not be in its lowest form.", "eV": {"r²SCAN+rVV10": -0.71, "HSE06-D3(BJ)": -0.5, "rev-vdW-DF2": -0.54, "RPBE": -0.17, "ωB97M-V on a cluster": -0.67}, "agreement": "The slab's 3 methods with dispersion agree on the sign, and span 0.21 eV, or 30% of r²SCAN+rVV10's value. RPBE, without dispersion, has the same sign as r²SCAN+rVV10.", "zero_point_term_to_add_eV": {"r²SCAN+rVV10": 0.01}}, {"quantity": "reaction energy before anything leaves", "definition": "The energy of the path's end less that of the reactants apart.", "eV": {"r²SCAN+rVV10": -1.07, "HSE06-D3(BJ)": -0.82, "rev-vdW-DF2": -0.86, "RPBE": -0.1, "ωB97M-V on a cluster": -1.01}, "agreement": "The slab's 3 methods with dispersion agree on the sign, and span 0.25 eV, or 23% of r²SCAN+rVV10's value. RPBE, without dispersion, has the same sign as r²SCAN+rVV10.", "zero_point_term_to_add_eV": {"r²SCAN+rVV10": 0.07}}, {"quantity": "desorption energy of what leaves", "definition": "The energy of the products apart less that of the path's end. It includes the surface's relaxation afterwards, and no barrier to it was searched for.", "eV": {"r²SCAN+rVV10": 0.37, "HSE06-D3(BJ)": 0.32, "rev-vdW-DF2": 0.32, "RPBE": -0.07, "ωB97M-V on a cluster": 0.34}, "agreement": "The slab's 3 methods with dispersion agree on the sign, and span 0.05 eV, or 14% of r²SCAN+rVV10's value. RPBE, without dispersion, has the opposite sign to r²SCAN+rVV10.", "zero_point_term_to_add_eV": {"r²SCAN+rVV10": -0.05}}], "notes": ["A separate search over sites and conformers found no product of this equation alone that lies more than 0.05 eV below this path's.", "No rate is given, since the barrier or the vibrations that were calculated don't support one."], "states": {"about": "All of these are r²SCAN+rVV10's, unless a key names another method. An atom's number is its place in the cell, and a bonded neighbour is any atom within about 1.3 times the sum of the covalent radii, which at a saddle can be a mere contact. Energies count from the surface before the step, with any arriving gas far away. An imaginary wavenumber is from DFT's curvature along a direction that the optimiser's model gave, so its size is roughly a lower limit. Stiff vibrations are the harmonic ones above 1300 cm⁻¹, of the atoms around the reacting bonds alone. A slab's gap and edges are those of the whole thin slab at its k-points, surface states and underside included, so they aren't the material's own. Those points omit Γ, so they can overstate even the slab's gap, and serve only to compare states. Where a molecule has no bound empty level, its LUMO is a state of its box. The dipole is the whole cell's, and is positive where its positive end is on top. Bader's charges are left out where their basins were doubtful, and on a slab with covalent bonds between like atoms, where their signs can mislead. Hirshfeld's are on another scale, and are usually several times smaller. ", "in_order": [{"state": "the surface before the step", "is": "a minimum", "lengths_Å": {"Si49–Ge41": 2.39}, "stiff_vibrations_per_cm": [2082, 2091], "bonded_neighbours_Å": {"Ge41": "Si49 2.39, Ge36 2.44, Ge56 2.45, Ge33 2.45", "Si49": "F80 1.61, Si42 2.36, Ge41 2.39, Ge52 2.46"}, "hirshfeld_charges_e": {"Ge41": -0.02, "Si49": 0.19}, "gap_eV": {"r²SCAN+rVV10": 1.62, "HSE06-D3(BJ)": 2.02}, "band_edges_from_the_vacuum_eV": {"r²SCAN+rVV10": {"highest_filled": -5.23, "lowest_empty": -3.6}, "HSE06-D3(BJ)": {"highest_filled": -5.46, "lowest_empty": -3.44}}, "dipole_e_Å": -0.11}, {"state": "the first arriving gas", "is": "a molecule of HF", "lengths_Å": {"F81–H82": 0.92}, "stiff_vibrations_per_cm": [4055], "bonded_neighbours_Å": {"F81": "H82 0.92", "H82": "F81 0.92"}, "hirshfeld_charges_e": {"F81": -0.22, "H82": 0.22}, "homo_lumo_gap_eV": {"r²SCAN+rVV10": 9.72, "HSE06-D3(BJ)": 10.73}}, {"state": "the second arriving gas", "is": "a molecule of H₂O", "lengths_Å": {"O83–H84": 0.96}, "stiff_vibrations_per_cm": [1629, 3778, 3882], "bonded_neighbours_Å": {"O83": "H84 0.96, H85 0.96", "H84": "O83 0.96"}, "hirshfeld_charges_e": {"O83": -0.31, "H84": 0.15}, "homo_lumo_gap_eV": {"r²SCAN+rVV10": 7.19, "HSE06-D3(BJ)": 7.95}}, {"state": "the adsorbed complex", "is": "a minimum off the path, the lowest that was found with the gas whole, which may lie at another site", "energy_eV": -0.92, "lengths_Å": {"O83–H82": 1.53, "F81–H82": 0.97, "O83–H84": 0.96, "H85–F80": 1.88, "F81–Si43": 3.05}, "stiff_vibrations_per_cm": [1627, 2074, 2077, 2999, 3690, 3804], "bonded_neighbours_Å": {"Si43": "Si51 2.34, Si35 2.36, Si34 2.39, Ge54 2.40", "F80": "Si49 1.64", "F81": "H82 0.97", "H82": "F81 0.97", "O83": "H84 0.96, H85 0.97", "H84": "O83 0.96", "H85": "O83 0.97"}, "hirshfeld_charges_e": {"Si43": 0.01, "F80": -0.17, "F81": -0.2, "H82": 0.12, "O83": -0.21, "H84": 0.17, "H85": 0.15}, "gap_eV": {"r²SCAN+rVV10": 1.61, "HSE06-D3(BJ)": 2.0}, "dipole_e_Å": 0.07}, {"state": "the path's start", "is": "a minimum", "energy_eV": -0.1, "lengths_Å": {"Si49–F81": 1.75, "O83–H82": 1.06, "Ge41–H84": 3.5, "F81–H82": 1.33, "O83–H84": 0.98, "Si49–Ge41": 2.57}}, {"state": "the saddle", "is": "a saddle", "energy_eV": 0.12, "lengths_Å": {"Si49–F81": 1.65, "O83–H82": 0.98, "Ge41–H84": 1.91, "F81–H82": 1.69, "O83–H84": 1.15, "Si49–Ge41": 3.18}, "angles_deg": {"H82–F81–Si49": 133, "Ge41–Si49–F81": 79, "F81–H82–O83": 136, "H84–O83–H82": 99, "O83–H84–Ge41": 164, "Si49–Ge41–H84": 69}, "imaginary_wavenumber_per_cm": 217, "stiff_vibrations_per_cm": [1509, 1567, 2061, 2075, 3294, 3475], "bonded_neighbours_Å": {"Ge41": "H84 1.91, Ge36 2.45, Ge56 2.46, Ge33 2.46", "Si49": "F80 1.64, F81 1.65, Si42 2.41, Ge52 2.42", "F81": "Si49 1.65", "H82": "O83 0.98", "O83": "H82 0.98, H85 0.99, H84 1.15", "H84": "O83 1.15, Ge41 1.91"}, "hirshfeld_charges_e": {"Ge41": -0.08, "Si49": 0.28, "F81": -0.17, "H82": 0.17, "O83": -0.1, "H84": 0.07}, "gap_eV": {"r²SCAN+rVV10": 1.55, "HSE06-D3(BJ)": 1.93}, "dipole_e_Å": 0.1}, {"state": "the path's end", "is": "a minimum", "energy_eV": -1.07, "lengths_Å": {"Si49–F81": 1.62, "O83–H82": 0.97, "Ge41–H84": 1.55, "F81–H82": 1.89, "O83–H84": 3.02, "Si49–Ge41": 3.57}, "stiff_vibrations_per_cm": [1625, 1989, 2080, 2121, 3714, 3828], "bonded_neighbours_Å": {"Ge41": "H84 1.55, Ge36 2.41, Ge33 2.42, Ge56 2.43", "Si49": "F81 1.62, F80 1.62, Si42 2.41, Ge52 2.43", "F81": "Si49 1.62", "H82": "O83 0.97", "O83": "H85 0.96, H82 0.97", "H84": "Ge41 1.55"}, "hirshfeld_charges_e": {"Ge41": 0.05, "Si49": 0.32, "F81": -0.17, "H82": 0.12, "O83": -0.27, "H84": -0.08}, "gap_eV": {"r²SCAN+rVV10": 1.77, "HSE06-D3(BJ)": 2.17}, "dipole_e_Å": -0.04}, {"state": "the surface after the step", "is": "a minimum", "lengths_Å": {"Si49–F81": 1.6, "Ge41–H84": 1.54, "Si49–Ge41": 3.57}, "stiff_vibrations_per_cm": [2028, 2082, 2105], "bonded_neighbours_Å": {"Ge41": "H84 1.54, Ge36 2.41, Ge33 2.42, Ge56 2.43", "Si49": "F81 1.60, F80 1.62, Si42 2.42, Ge52 2.43", "F81": "Si49 1.60", "H84": "Ge41 1.54"}, "hirshfeld_charges_e": {"Ge41": 0.04, "Si49": 0.33, "F81": -0.19, "H84": -0.08}, "gap_eV": {"r²SCAN+rVV10": 1.77, "HSE06-D3(BJ)": 2.16}, "band_edges_from_the_vacuum_eV": {"r²SCAN+rVV10": {"highest_filled": -5.38, "lowest_empty": -3.61}, "HSE06-D3(BJ)": {"highest_filled": -5.62, "lowest_empty": -3.45}}, "dipole_e_Å": -0.21}, {"state": "the leaving gas", "is": "a molecule of H₂O", "lengths_Å": {"O83–H82": 0.96}, "stiff_vibrations_per_cm": [1633, 3782, 3885], "bonded_neighbours_Å": {"H82": "O83 0.96", "O83": "H82 0.96, H85 0.96"}, "hirshfeld_charges_e": {"H82": 0.15, "O83": -0.31}, "homo_lumo_gap_eV": {"r²SCAN+rVV10": 7.19, "HSE06-D3(BJ)": 7.96}}]}, "structures": {"about": "Positions in Å of the reacting groups and the atoms that hold them, with the vacuum along +z. The minima and saddles are r²SCAN+rVV10's. The slab is periodic in its plane, so two bonded atoms may be printed a cell apart.", "the path's start": "Ge33 2.78 5.44 12.64; Ge36 5.54 2.80 12.41; Ge41 4.37 4.16 14.05; Si42 6.98 6.85 13.91; Si49 6.27 5.18 15.45; Ge52 7.78 3.22 15.21; Ge56 3.29 2.22 15.12; F80 7.32 5.66 16.66; F81 5.02 5.54 16.63; H82 3.71 5.73 16.70; O83 2.70 6.01 16.89; H84 2.07 5.56 16.30; H85 2.61 7.00 16.70", "the saddle": "Ge33 2.73 5.40 12.58; Ge36 5.55 2.86 12.45; Ge41 4.28 4.20 14.07; Si42 7.03 6.83 13.99; Si49 6.82 5.16 15.73; Ge52 7.97 3.10 15.22; Ge56 3.26 2.21 15.10; F80 7.99 5.67 16.75; F81 5.67 5.17 16.90; H82 4.13 5.86 16.99; O83 3.33 5.88 16.41; H84 3.78 5.40 15.47; H85 3.05 6.81 16.25", "the path's end": "Ge33 2.66 5.50 12.56; Ge36 5.55 2.77 12.35; Ge41 4.09 4.00 13.81; Si42 7.05 6.86 14.00; Si49 6.79 5.25 15.77; Ge52 7.91 3.17 15.24; Ge56 3.26 2.18 15.17; F80 7.87 5.75 16.88; F81 5.50 5.23 16.74; H82 3.62 5.45 16.64; O83 2.70 5.47 16.35; H84 5.06 4.97 14.54; H85 2.23 5.99 17.01"}, "notes_on_the_results": {"doubts": ["The path's start lies 0.82 eV above the adsorbed complex. No path up to it was converged, so a higher saddle may lie there.", "At the path's start F81–H82 parted already. No saddle was located for that, and one may lie higher."]}, "run_times": ["search for the step's paths with the learned potential PET-MAD and D3(BJ) (85 atoms): 1,804 s on 16 vCPUs (AMD EPYC).", "starts for a second search with the learned potential PET-MAD and D3(BJ) (85 atoms): 273 s on 8 vCPUs (AMD EPYC).", "searches for saddles and their ends with a learned potential, and not DFT (85 atoms): 94 s on one shared H100.", "single points on a second search's paths with the learned potential PET-MAD and D3(BJ) (85 atoms): 116 s on 4 vCPUs (AMD EPYC).", "search for the lowest product with the learned potential PET-MAD and D3(BJ), 2 runs (82 to 85 atoms): 146 to 160 s each on 16 vCPUs (AMD EPYC).", "first guesses at the step's saddles with the learned potential PET-MAD and D3(BJ) (82 atoms): 362 s on 16 vCPUs (AMD EPYC).", "relaxations with a learned potential, and not DFT (82 atoms): 26 s on one shared H100.", "checks of the proposed structures with the learned potential PET-MAD and D3(BJ) (82 atoms): 23 s on 8 vCPUs (AMD EPYC).", "single points of a molecule or a capped cluster in HSE06-D3(BJ), ωB97M-V, r²SCAN+rVV10, in a triple-zeta basis, in PySCF, 5 runs (25 to 30 atoms): 377 to 550 s each on 16 vCPUs (AMD EPYC, Intel Xeon).", "single points of a molecule or a capped cluster in HSE06-D3(BJ), ωB97M-V, r²SCAN+rVV10, in a triple-zeta basis, in PySCF, 3 runs (2 to 3 atoms): 10 to 12 s each on 8 vCPUs (AMD EPYC)."]}